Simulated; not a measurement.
{"formula": "C12H15Cl3NO5P", "space_group": "P2_1", "property": "electric field gradients and quadrupole couplings", "method": {"name": "r²SCAN+rVV10", "program": "dft", "known_error": "In our tests on 74 crystals, 83 quadrupole couplings of various elements lay typically 10% from the measured ones, and within 25% four times in five, though small ones can be far off."}, "notes": ["The gradients are for atoms at rest. Vzz is the tensor's principal value of largest size. A coupling is the size of eQVzz/h, for the isotope's tabulated quadrupole moment Q (Stone, IAEA, INDC(NDS)-0833, 2021). A site's number counts its element's sites in the structure's order.", "Our tests had no ²H, and no ¹⁴N in a molecule. Where water or a CH₃, NH₃ or NH₄ group turns, a measured coupling is an average, and can be far smaller.", "The remaining notes are on the crystal's structure and ground state.", "In a crystal of molecules, the gap in r²SCAN+rVV10 was typically 35 to 45% narrower than by G₀W₀ in our tests."], "caution": "Some of these results are doubtful; see the notes after them.", "structure": {"cell": {"a": 5.605, "b": 15.141, "c": 8.714, "beta": 95.34}, "sites": [["C", "2a", 0.0217, -0.0004, 0.0514], ["C", "2a", 0.0267, 0.4484, 0.1003], ["C", "2a", 0.1228, 0.5, 0.2454], ["C", "2a", 0.1199, 0.8514, 0.448], ["C", "2a", 0.1873, 0.6026, 0.6939], ["C", "2a", 0.2463, 0.3781, 0.902], ["C", "2a", 0.2495, 0.3896, 0.0738], ["C", "2a", 0.2638, 0.5053, 0.7343], ["C", "2a", 0.2636, 0.3184, 0.1946], ["C", "2a", 0.3359, 0.36, 0.3258], ["C", "2a", 0.3473, 0.161, 0.7937], ["C", "2a", 0.3729, 0.4556, 0.2828], ["H", "2a", 0.0079, 0.4955, 0.3393], ["H", "2a", -0.0009, 0.5704, 0.9638], ["H", "2a", 0.1286, 0.9081, 0.881], ["H", "2a", 0.0382, 0.9159, 0.4609], ["H", "2a", 0.1484, 0.5697, 0.2196], ["H", "2a", 0.1521, 0.8196, 0.56], ["H", "2a", 0.2017, 0.9857, 0.1049], ["H", "2a", 0.2017, 0.2514, 0.1775], ["H", "2a", 0.2862, 0.8585, 0.3938], ["H", "2a", 0.2787, 0.1466, 0.6751], ["H", "2a", 0.3471, 0.3344, 0.4421], ["H", "2a", 0.3949, 0.1001, 0.8555], ["H", "2a", 0.4246, 0.3661, 0.865], ["H", "2a", 0.5033, 0.4935, 0.3558], ["H", "2a", 0.5025, 0.2048, 0.7978], ["P", "2a", 0.0385, 0.2922, 0.8256], ["O", "2a", 0.0468, 0.2958, 0.645], ["O", "2a", 0.1585, 0.201, 0.8729], ["O", "2a", 0.2007, 0.8014, 0.1192], ["O", "2a", 0.414, 0.47, 0.6617], ["O", "2a", 0.4436, 0.4473, 0.1285], ["N", "2a", 0.156, 0.4652, 0.8469], ["Cl", "2a", 0.128, 0.1067, 0.3568], ["Cl", "2a", 0.2725, 0.6745, 0.8509], ["Cl", "2a", 0.3298, 0.6391, 0.5319]], "relaxed_in": "r²SCAN+rVV10", "starting_structure": "a measured one from the Crystallography Open Database"}, "values": {"sites": {"C1": {"Vzz_1e21_V_per_m2": 3.94, "asymmetry": 0.25}, "C2": {"Vzz_1e21_V_per_m2": -1.43, "asymmetry": 0.38}, "C3": {"Vzz_1e21_V_per_m2": -0.8, "asymmetry": 0.97}, "C4": {"Vzz_1e21_V_per_m2": 5.52, "asymmetry": 0.08}, "C5": {"Vzz_1e21_V_per_m2": -2.79, "asymmetry": 0.05}, "C6": {"Vzz_1e21_V_per_m2": 3.19, "asymmetry": 0.39}, "C7": {"Vzz_1e21_V_per_m2": 3.26, "asymmetry": 0.28}, "C8": {"Vzz_1e21_V_per_m2": 2.38, "asymmetry": 0.51}, "C9": {"Vzz_1e21_V_per_m2": 2.44, "asymmetry": 0.74}, "C10": {"Vzz_1e21_V_per_m2": 2.53, "asymmetry": 0.58}, "C11": {"Vzz_1e21_V_per_m2": 5.59, "asymmetry": 0.04}, "C12": {"Vzz_1e21_V_per_m2": 3.67, "asymmetry": 0.26}, "H1": {"Vzz_1e21_V_per_m2": 2.84, "asymmetry": 0.0, "isotope": "2H", "quadrupole_coupling_size_MHz": 0.196, "highest_NQR_line_MHz": 0.147}, "H2": {"Vzz_1e21_V_per_m2": 2.72, "asymmetry": 0.07, "isotope": "2H", "quadrupole_coupling_size_MHz": 0.188, "highest_NQR_line_MHz": 0.144}, "H3": {"Vzz_1e21_V_per_m2": 2.71, "asymmetry": 0.03, "isotope": "2H", "quadrupole_coupling_size_MHz": 0.187, "highest_NQR_line_MHz": 0.142}, "H4": {"Vzz_1e21_V_per_m2": 2.79, "asymmetry": 0.1, "isotope": "2H", "quadrupole_coupling_size_MHz": 0.193, "highest_NQR_line_MHz": 0.149}, "H5": {"Vzz_1e21_V_per_m2": 2.76, "asymmetry": 0.01, "isotope": "2H", "quadrupole_coupling_size_MHz": 0.191, "highest_NQR_line_MHz": 0.144}, "H6": {"Vzz_1e21_V_per_m2": 2.76, "asymmetry": 0.1, "isotope": "2H", "quadrupole_coupling_size_MHz": 0.19, "highest_NQR_line_MHz": 0.148}, "H7": {"Vzz_1e21_V_per_m2": 2.68, "asymmetry": 0.06, "isotope": "2H", "quadrupole_coupling_size_MHz": 0.185, "highest_NQR_line_MHz": 0.142}, "H8": {"Vzz_1e21_V_per_m2": 2.97, "asymmetry": 0.05, "isotope": "2H", "quadrupole_coupling_size_MHz": 0.205, "highest_NQR_line_MHz": 0.156}, "H9": {"Vzz_1e21_V_per_m2": 2.66, "asymmetry": 0.1, "isotope": "2H", "quadrupole_coupling_size_MHz": 0.184, "highest_NQR_line_MHz": 0.142}, "H10": {"Vzz_1e21_V_per_m2": 2.72, "asymmetry": 0.1, "isotope": "2H", "quadrupole_coupling_size_MHz": 0.188, "highest_NQR_line_MHz": 0.146}, "H11": {"Vzz_1e21_V_per_m2": 2.94, "asymmetry": 0.03, "isotope": "2H", "quadrupole_coupling_size_MHz": 0.203, "highest_NQR_line_MHz": 0.154}, "H12": {"Vzz_1e21_V_per_m2": 2.69, "asymmetry": 0.11, "isotope": "2H", "quadrupole_coupling_size_MHz": 0.186, "highest_NQR_line_MHz": 0.144}, "H13": {"Vzz_1e21_V_per_m2": 2.52, "asymmetry": 0.05, "isotope": "2H", "quadrupole_coupling_size_MHz": 0.174, "highest_NQR_line_MHz": 0.133}, "H14": {"Vzz_1e21_V_per_m2": 2.79, "asymmetry": 0.04, "isotope": "2H", "quadrupole_coupling_size_MHz": 0.193, "highest_NQR_line_MHz": 0.146}, "H15": {"Vzz_1e21_V_per_m2": 2.56, "asymmetry": 0.11, "isotope": "2H", "quadrupole_coupling_size_MHz": 0.177, "highest_NQR_line_MHz": 0.138}, "P": {"Vzz_1e21_V_per_m2": -5.33, "asymmetry": 0.74}, "O1": {"Vzz_1e21_V_per_m2": 15.7, "asymmetry": 0.61, "isotope": "17O", "quadrupole_coupling_size_MHz": 9.71, "highest_NQR_line_MHz": 2.74}, "O2": {"Vzz_1e21_V_per_m2": 15.9, "asymmetry": 0.59, "isotope": "17O", "quadrupole_coupling_size_MHz": 9.84, "highest_NQR_line_MHz": 2.79}, "O3": {"Vzz_1e21_V_per_m2": 6.67, "asymmetry": 0.25, "isotope": "17O", "quadrupole_coupling_size_MHz": 4.13, "highest_NQR_line_MHz": 1.22}, "O4": {"Vzz_1e21_V_per_m2": -14.6, "asymmetry": 0.23, "isotope": "17O", "quadrupole_coupling_size_MHz": 9.01, "highest_NQR_line_MHz": 2.67}, "O5": {"Vzz_1e21_V_per_m2": -20.1, "asymmetry": 0.67, "isotope": "17O", "quadrupole_coupling_size_MHz": 12.4, "highest_NQR_line_MHz": 3.47}, "N": {"Vzz_1e21_V_per_m2": -8.91, "asymmetry": 0.11, "isotope": "14N", "quadrupole_coupling_size_MHz": 4.4, "highest_NQR_line_MHz": 3.43}, "Cl1": {"Vzz_1e21_V_per_m2": 39.0, "asymmetry": 0.06, "Vzz_axis": "towards a neighbouring C", "isotope": "35Cl", "quadrupole_coupling_size_MHz": 77.1, "highest_NQR_line_MHz": 38.6}, "Cl2": {"Vzz_1e21_V_per_m2": 39.7, "asymmetry": 0.04, "Vzz_axis": "towards a neighbouring C", "isotope": "35Cl", "quadrupole_coupling_size_MHz": 78.4, "highest_NQR_line_MHz": 39.2}, "Cl3": {"Vzz_1e21_V_per_m2": 39.7, "asymmetry": 0.04, "Vzz_axis": "towards a neighbouring C", "isotope": "35Cl", "quadrupole_coupling_size_MHz": 78.4, "highest_NQR_line_MHz": 39.2}}}, "ground_state": {"method": "r²SCAN+rVV10", "program": "dft", "energy_above_hull_meV_per_atom": 316, "magnetic_order": "none"}, "notes_on_the_results": {"notes": ["By Löwdin's projections, Cl1's p orbital along the axis of Vzz holds 1.22 electrons, and the two across it 1.93 each on average; Cl2's p orbital along the axis of Vzz holds 1.21 electrons, and the two across it 1.93 each on average; Cl3's p orbital along the axis of Vzz holds 1.23 electrons, and the two across it 1.94 each on average. These counts move charge from anions to cations, so they compare only between sites with like neighbours, and to about 0.03 electron. In our tests such counts followed large changes of a gradient, but not always those of about 10%.", "Where the asymmetry is near 1, Vzz's sign and axis say little.", "The remaining notes are on the crystal's structure and ground state.", "Its volume ends 8% smaller than in the measured structure from which it began. The calculation leaves out thermal and zero-point expansion."]}, "run_times": {"this_property": ["r²SCAN+rVV10 single point with electric field gradients (74 atoms, 56 k-points): 43 s on 16 vCPUs (AMD EPYC).", "r²SCAN+rVV10 single point (74 atoms, 56 k-points): 57 s on 16 vCPUs (AMD EPYC).", "Together these used 27 vCPU-minutes."]}}